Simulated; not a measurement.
{"formula": "Cu2C5NH4SBr", "space_group": "Pc", "property": "second-order optical susceptibility", "method": {"name": "r²SCAN perturbation theory to third order, for the electrons at low frequency with the ions held", "program": "The DFT code, with our own scripts for the figures over directions", "known_error": "The error of these figures isn't known, since our tests against measurement counted no such run."}, "notes": ["The response has local fields but no excitons, and keeps r²SCAN's own gap, which is about 1.7 eV on its k-mesh, though a mesh can miss the band edges.", "The remaining notes are on the crystal's structure and ground state.", "r²SCAN binds monovalent Cu in halides too weakly against divalent Cu and the metal, by 0.3 to 0.5 eV for each Cu atom in our tests against measurement. So it makes the real CuCl, CuBr and CuI unstable, and halides with less Cu too stable.", "r²SCAN puts Cu's and Ag's filled d levels too high, so such a compound's gap is typically 0.6 to 1.1 eV too narrow, and can close."], "structure": {"cell": {"a": 3.937, "b": 7.891, "c": 11.72, "beta": 94.22}, "sites": [["N", "2a", 0, 0.2384, 0], ["H", "2a", 0.173, 0.3768, 0.3935], ["H", "2a", 0.2015, 0.315, 0.8509], ["H", "2a", 0.7372, 0.4905, 0.2074], ["H", "2a", 0.7903, 0.1913, 0.1537], ["Cu", "2a", 0.0133, 0.0076, 0.4692], ["Cu", "2a", 0.4612, 0.1301, 0.6661], ["C", "2a", 0.084, 0.4689, 0.453], ["C", "2a", 0.1012, 0.3596, 0.9293], ["C", "2a", 0.8431, 0.4577, 0.1276], ["C", "2a", 0.8717, 0.2898, 0.0976], ["C", "2a", 0.9552, 0.417, 0.5552], ["S", "2a", 0.946, 0.2024, 0.5991], ["Br", "2a", 0.4595, 0.0547, 0.328]], "relaxed_in": "r²SCAN", "starting_structure": "a measured one from the Crystallography Open Database"}, "values": {"powder_d_pm_per_V": null, "largest_d_with_pump_and_harmonic_polarised_alike_pm_per_V": null}, "ground_state": {"method": "r²SCAN", "program": "dft", "energy_above_hull_meV_per_atom": 233, "magnetic_order": "none"}, "notes_on_the_results": {"notes": ["This run failed a check, so its figures are only in these notes, as calculated, and aren't given as values. The crystal has Cu with Cl or Br, and its gap in r²SCAN is under 2 eV. In our tests r²SCAN made the susceptibilities of CuCl and CuBr a quarter larger than HSE06 did, which by Miller's rule doubles χ⁽²⁾.", "d = χ⁽²⁾/2 in pm/V, with x along a, y along b and z normal to both: d₃₃ = +9.17, d₃₁ = +8.45, d₃₂ = +4.11, d₁₂ = +2.37, d₁₁ = −2.19, d₁₃ = +1.83, and symmetry gives the rest.", "Kurtz and Perry's root mean square over orientations, as for a powder, is 8.65 pm/V. With the pump and its harmonic polarised alike, d reaches 13.6 pm/V, at θ = 39° from z and φ = 0° from x.", "The electrons' refractive index at low frequency is 1.930 for light polarised at θ = 47° from z and φ = 0° from x; 2.048 at θ = 43° from z and φ = 180° from x; 2.244 along b (x lies along a, and z is normal to a and b). Miller's ratio, the powder's d over the cube of the mean susceptibility of 3.32, is 0.237 pm/V.", "The groups that contain hydrogen are held in one orientation here. In a real crystal such groups often turn or are disordered, which can average their share of the effect away. Copper's filled 3d levels lie too high in r²SCAN, which often makes the gap far too narrow, so the electrons' response may be several times too large."]}, "run_times": {"this_property": ["r²SCAN DFPT Raman tensors and χ⁽²⁾ with their ground state (28 atoms, 36 k-points, 135-point k-mesh for the density and further k-points of its own for the field's response): 4.8 min on 16 vCPUs (Intel Xeon)."]}}